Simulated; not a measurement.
{"formula": "HfNi6Al", "space_group": "P4/mmm", "property": "relaxed structure and formation energy", "method": {"name": "r²SCAN", "program": "dft", "known_error": "On magnetic metals in our tests, it missed measured formation enthalpies by 0.08 eV per atom and volumes by 2% on average. Its competing phases and elements may have used any of our builds. Put on one zero, their energies agreed within 0.13 meV per atom in nine of ten, but about one magnetic run in fifty ended in another state."}, "notes": ["A learned potential took the relaxation's first steps, and DFT finished it. No distortion of lower symmetry was looked for, except any that an order of spins or orbitals brings, so the crystal may be unstable against one.", "The values with spin–orbit coupling rest on a further run, with no atom moved and the spins started along c. All the others leave it out.", "The hull is built from a list of measured and predicted phases of these elements, in the same method. Most of those were relaxed by a learned potential and then loosely by DFT, which in a few left the potential's cell as it was.", "In our tests the cohesive energies of 22 transition metals missed by 0.4 eV per atom on average, and a compound carries its elements' errors in proportion.", "The states at the Fermi level are averaged over about 0.1 eV.", "A label such as Ni1 counts that element's sites, in the structure's order.", "The formation energy is relative to hcp Hf, ferromagnetic fcc Ni and fcc Al.", "Our list of phases has no other structure of this formula, so none was compared."], "caution": "Some of these results are doubtful; see the notes after them.", "structure": {"cell": {"a": 3.644, "c": 7.084}, "sites": [["Hf", "1a", 0, 0, 0], ["Ni", "1c", 0.5, 0.5, 0], ["Ni", "1d", 0.5, 0.5, 0.5], ["Ni", "4i", 0, 0.5, 0.2641], ["Al", "1b", 0, 0, 0.5]], "relaxed_in": "r²SCAN", "before_relaxation": {"source": "a guess, made by putting other elements into another crystal's structure, and relaxing or resizing it with learned potentials", "space_group": "P4/mmm", "cell": {"a": 3.623, "c": 7.138}, "sites": [["Hf", "1a", 0, 0, 0], ["Ni", "1c", 0.5, 0.5, 0], ["Ni", "1d", 0.5, 0.5, 0.5], ["Ni", "4i", 0, 0.5, 0.2631], ["Al", "1b", 0, 0, 0.5]]}}, "values": {"formation_energy_eV_per_atom": -0.456, "energy_above_hull_meV_per_atom": 7, "cohesive_energy_eV_per_atom": 5.19, "band_gap_eV": 0.0, "states_at_fermi_level_per_eV_per_atom": 0.52, "unenhanced_sommerfeld_coefficient_mJ_per_K2_per_mol_of_atoms": 1.23, "density_g_per_cm3": 9.85, "volume_Å3_per_atom": 11.76, "magnetic_order": "ferromagnetic", "kind_of_order_is_decided_in_this_method": true, "net_moment_μB_per_formula_unit": 0.56, "formation_energy_with_spin_orbit_eV_per_atom": -0.458, "band_gap_with_spin_orbit_eV": 0.0, "states_at_fermi_level_with_spin_orbit_per_eV_per_atom": 0.52, "dimensions_of_bonding": 3, "is_polar": false, "nearest_neighbours_Å": {"Ni–Al": 2.47, "Ni–Ni": 2.47, "Hf–Ni": 2.58}, "neighbours": {"Hf": "12 Ni (4 at 2.58 and 8 at 2.61 Å) [cuboctahedron]", "Ni1": "4 Hf at 2.58 Å and 8 Ni at 2.61 Å [cuboctahedron]", "Ni2": "8 Ni at 2.47 Å and 4 Al at 2.58 Å [cuboctahedron]", "Ni3": "8 Ni (2 at 2.47, 4 at 2.58 and 2 at 2.61 Å), 2 Al at 2.47 Å and 2 Hf at 2.61 Å [cuboctahedron]", "Al": "12 Ni (8 at 2.47 and 4 at 2.58 Å) [cuboctahedron]"}, "shortest_distances_of_other_pairs_Å": {"Hf–Al": 3.54, "Hf–Hf": 3.64, "Al–Al": 3.64}, "lowest_mixture_of_other_formulas": [{"formula": "Ni3Al", "space_group": "Pm-3m", "share_of_atoms": 0.5, "formation_energy_eV_per_atom": -0.424, "structure_is_from": "the Materials Project"}, {"formula": "HfNi3", "space_group": "P6_3/mmc", "share_of_atoms": 0.5, "formation_energy_eV_per_atom": -0.501}], "energy_above_that_mixture_meV_per_atom": 7}, "notes_on_the_results": {"notes": ["The relaxed crystal is itself among the listed phases, one built by analogy with a form of TiNi₆Al.", "DFT often gives a metal weak moments that the real one lacks, so this one's may not be real."]}, "run_times": {"relaxation_and_ground_state": ["The learned potential PET-OMat, first guess at the structure, which DFT may not use (8 atoms): 12 s on 4 vCPUs (AMD EPYC).", "r²SCAN single point, 10 runs: from 9 s (8 atoms, 384 k-points, light settings) to 46 s (16 atoms, 192 k-points, spin-polarised, light settings) on 4 vCPUs (AMD EPYC), summing to 3.7 min.", "r²SCAN single point, 4 runs (spin-polarised): from 14 s (16 atoms, 192 k-points, light settings) to 29 s (32 atoms, 100 k-points, light settings) on 16 vCPUs (AMD EPYC), summing to 90 s.", "r²SCAN relaxation (8 atoms, 384 k-points, spin-polarised, 5 steps): 9 s on 16 vCPUs (AMD EPYC).", "r²SCAN single point with band energies (8 atoms, 968 k-points, bands at 234 k-points, spin-polarised): 21 s on 16 vCPUs (AMD EPYC).", "r²SCAN single point with density of states (8 atoms, 216 k-points, 1,728-point k-mesh for the density of states, spin-polarised): 14 s on 16 vCPUs (AMD EPYC).", "r²SCAN+SOC single point with density of states (8 atoms, 216 k-points, 1,728-point k-mesh for the density of states): 26 s on 16 vCPUs (AMD EPYC).", "Together these used 58 vCPU-minutes."]}}